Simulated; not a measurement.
{"formula": "Ni2Ge", "space_group": "Pnma", "property": "dilute substitutional solute", "of": {"solute": "Sb"}, "method": {"name": "r²SCAN supercell, relaxed in a fixed cell and corrected for its strain", "program": "dft", "known_error": "In pure non-magnetic metals, plain r²SCAN missed 22 measured heats of solution by 0.13 eV on average and up to 0.5, 32 changes of volume by 0.6 Å³ and up to 3.8, with transition metals' the worst, and 18 bindings with a vacancy by 0.07 eV and up to 0.2, and all three heats at saturation were 0.3 to 0.7 eV too high; no compound was checked."}, "notes": ["One atom of Sb took the place of one of Ge or Ni in a supercell of 72 atoms that repeats every 9.6 Å, and the atoms were relaxed in the fixed cell. Each of three unlike sites was calculated.", "An element's sites are numbered in the order in which the structure lists them."], "structure": {"cell": {"a": 5.096, "b": 3.788, "c": 7.183}, "sites": [["Ni", "4c", 0.0437, 0.25, 0.2072], ["Ni", "4c", 0.171, 0.25, 0.5604], ["Ge", "4c", 0.2124, 0.25, 0.8867]], "relaxed_in": "r²SCAN", "starting_structure": "a calculated one from the Materials Project"}, "values": {"replaces": "Ge", "heat_of_solution_from_its_element_eV": 0.57, "chemical_potential_of_the_replaced_atom_for_that_heat_from_its_element_eV": -0.4, "heat_of_solution_at_saturation_eV": 0.88, "change_of_volume_Å3_per_solute_atom": 7.1}, "ground_state": {"method": "r²SCAN", "program": "dft", "energy_above_hull_meV_per_atom": 3, "magnetic_order": "none"}, "notes_on_the_results": {"notes": ["Its heat of solution on Ge is 0.57 eV, counted from rhombohedral Sb (space group R-3m). That is for the growth of the host that favours the solute most, with a chemical potential, counted from the element at 0 K, of −0.40 eV for Ge, in equilibrium with solid Ni₅Ge₃ from the Materials Project and solid Ni₃Ge from the Materials Project. The heat would be 3.26 eV on Ni1 and 3.61 eV on Ni2, in the growth that favours each. At saturation the heat on Ge is 0.88 eV, with chemical potentials, counted from the elements at 0 K, of −0.32 eV for Sb and −0.40 eV for Ge, in equilibrium with solid Ni₅Ge₃ from the Materials Project, solid Ni₃Ge from the Materials Project and solid NiSb from the Materials Project. The higher the heat at saturation, the less dissolves.", "With the Sb on Ge, relaxing moves the nearest atoms: 10 Ni by up to 0.14 Å outwards. The Sb ends 0.03 Å off the site, and as nearest neighbours has 10 Ni at 2.44 to 2.78 Å. By the cell's stress and the host's bulk modulus, each atom of Sb would swell the crystal by 7.1 Å³, or 61% of a mean atom's volume. For the fixed cell's strain, 0.02 eV has been taken off its energy there. For a large misfit, larger cells changed the heats by up to 0.2 eV in our three tests, and may change them by more. This state has no moments, and no run started with one on the solute.", "On Ni1 the Sb would change the volume by +15.5 Å³, and has 8 Ni at 2.55 to 2.83 Å and 5 Ge at 2.72 to 2.85 Å. On Ni2 it would change the volume by +16.2 Å³, and has 8 Ni at 2.60 to 2.73 Å and 5 Ge at 2.67 to 2.95 Å.", "No site between the atoms was calculated. Each cell was relaxed again after the Sb had been pushed 0.3 Å off its place, so that no symmetry could hold it. That gained no more than 0.02 eV. A lower form may still have been missed. Zero-point motion and the entropy of vibrations are left out."]}, "run_times": {"this_property": ["Choice of a supercell: 3 s on 16 vCPUs (AMD EPYC).", "r²SCAN single point (12 atoms, 1,080 k-points): 70 s on 16 vCPUs (AMD EPYC).", "r²SCAN single point, 8 runs: from 55 s (12 atoms, 1,080 k-points) to 8.0 min (72 atoms, 180 k-points) on 16 vCPUs (AMD EPYC), summing to 31 min.", "r²SCAN relaxation in a fixed cell, 9 runs (72 atoms, 24 k-points): from 1.7 min to 2.6 min (both of those: 5 steps) on 16 vCPUs (AMD EPYC), summing to 19 min.", "Together these used 14 vCPU-hours.", "Its runs, timed or not, include those on the perfect crystal, but not any shared ones behind its elements' energies and its competing phases."]}}